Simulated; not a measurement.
{"formula": "HgCr2Se4", "space_group": "Fd-3m", "property": "relaxed structure and ground state", "method": {"name": "r²SCAN+rVV10", "program": "dft", "spin_orbit_shift_from": {"band gap": "r²SCAN+rVV10+SOC", "formation energy": "r²SCAN+rVV10+SOC"}, "in_general": "The crystal is relaxed with density functional theory in a plane-wave PAW code, using r²SCAN+rVV10, with spin. That is r²SCAN, a meta-GGA functional, with the nonlocal rVV10 term for dispersion forces. DFT starts from a learned potential's guess (PET-MAD or PET-OMat) where that lies near the starting structure, and from the starting structure too where the guess goes far. A few collinear magnetic orders are tried wherever a moment survives, and the relaxation keeps the starting symmetry unless such an order lowers it. All this is at 0 K, for perfectly ordered crystals, without zero-point energy, spin–orbit coupling or a Hubbard U.", "caveats": ["In our tests, without rVV10, r²SCAN made most magnetic metals' net moments too large, a few by over half. A weak moment can be several times too large, and even a large one may not be real.", "The ground state's runs didn't search the filling of the open d or f shell, so a state of lower energy, perhaps with a gap, may have been missed."]}, "notes": ["In our tests, without rVV10, r²SCAN made most magnetic metals' net moments too large, a few by over half. A weak moment can be several times too large, and even a large one may not be real."], "structure": {"origin_choice": 2, "cell": {"a": 10.775}, "sites": [["Hg", "8a", 0.125, 0.125, 0.125], ["Cr", "16d", 0.5, 0.5, 0.5], ["Se", "32e", 0.2651, 0.2651, 0.2651]], "relaxed_in": "r²SCAN+rVV10", "starting_structure": "a calculated one from the Materials Project", "before_relaxation": {"space_group": "Fd-3m", "origin_choice": 2, "cell": {"a": 10.838}, "sites": [["Hg", "8a", 0.125, 0.125, 0.125], ["Cr", "16d", 0.5, 0.5, 0.5], ["Se", "32e", 0.2655, 0.2655, 0.2655]]}}, "values": {"volume_Å3_per_atom": 22.34, "density_g_per_cm3": 6.59, "formation_energy_eV_per_atom": -0.696, "cohesive_energy_eV_per_atom": 3.42, "band_gap_eV": 0.0, "formation_energy_with_spin_orbit_eV_per_atom": -0.7, "band_gap_with_spin_orbit_eV": 0.0, "magnetic_order": "ferromagnetic", "net_spin_moment_μB_per_formula_unit": 6.0, "largest_atomic_spin_moment_μB": 2.93}, "notes_on_the_results": {"notes": ["Relaxed HgCr₂Se₄: space group Fd-3m, 14 atoms in the primitive cell, 22.34 Å³ per atom, 6.59 g/cm³", "Neighbours: Hg has 4 Se at 2.62 Å [HgSe₄ tetrahedron]. Cr has 6 Se at 2.54 Å [CrSe₆ octahedron, angles 82 to 98°]. Se has 3 Cr at 2.54 Å and 1 Hg at 2.62 Å. The shortest Cr–Cr distance is 3.81 Å.", "Formation energy: −0.696 eV per atom, from solid Hg (space group R-3m), antiferromagnetic bcc Cr (space group Im-3m) and trigonal Se (space group P3_121).", "Magnetism: ferromagnetic, with a net moment of 6.00 μB per formula unit (μ₀M = 0.447 T). The moments within atomic spheres, whose radii are about 0.4 of each atom's shortest bond and so grow with it, are Cr 2.93, Se −0.10 μB.", "This is the lowest state found from six collinear starts. On the structure relaxed from parallel spins, rougher runs with fewer k-points give the states these energies in meV per Cr, by the share of Cr–Cr pairs that are opposed: parallel, 0; 1/4 at 3.81 Å and half at 6.60 Å, +17.0; 1/3 at 3.81 Å and 2/3 at 6.60 Å, +22; 2/3 at 3.81 Å and 1/3 at 6.60 Å, +53. With each relaxed and with the full k-points, the best other state lies 16.9 meV per Cr higher. The gap depends on that small lead: on the k-points of the final runs in r²SCAN+rVV10, the opposed order at +16.9 meV per Cr has a gap of about 0.7 eV, where this one has none. The list leaves out further states, from +61 up.", "Band gap (r²SCAN+rVV10): none, or under 0.05 eV, as the valence and conduction bands touch or nearly do. They are at most 0.01 eV apart, and the search goes no further. The density of states at the Fermi level, averaged over about 0.1 eV, is under 0.02 per eV per atom. It is a half-metal: the majority spin has a gap of 0.63 eV, with the Fermi level 0.14 eV above the gap's lower edge.", "Band gap in r²SCAN+rVV10, with spin–orbit coupling: none, or at most 0.04 eV. Without it there is none, as the valence and conduction bands, of both spins together, touch. The coupling hardly changes the density of states at the Fermi level.", "Spin moments in μB with the coupling (and without it, on the same k-mesh), started from the ground state's own along c: Cr 2.93 (2.93), net 5.99 (5.99) per formula unit. Orbital moments aren't counted.", "In r²SCAN+rVV10 the coupling lowers the formation energy by 0.004 eV per atom, to −0.700."]}, "run_times": {"this_calculation": ["r²SCAN+rVV10 single point, 4 runs (14 atoms): from 5 s (5×5×5 k-mesh, light settings) to 71 s (128 k-points, spin-polarised, light settings) on 4 vCPUs, summing to 2.1 min.", "r²SCAN+rVV10 single point, 7 runs (spin-polarised): from 9 s (14 atoms, 8×8×8 k-mesh) to 2.0 min (28 atoms, 256 k-points) on 16 vCPUs, summing to 5.8 min.", "r²SCAN+rVV10 relaxation, 2 runs (spin-polarised): 28 s (14 atoms, 5×5×5 k-mesh, 5 steps) and 3.4 min (28 atoms, 256 k-points, 4 steps) on 16 vCPUs (Intel Xeon).", "r²SCAN+rVV10 single point with band energies, 5 runs (14 atoms, 8×8×8 k-mesh, spin-polarised): from 9 s (bands at 2 k-points) to 63 s (bands at 48 k-points) on 16 vCPUs, summing to 2.0 min.", "r²SCAN+rVV10 single point with density of states (14 atoms, 4×4×4 k-mesh, 8×8×8 k-mesh for the density of states, spin-polarised): 14 s on 16 vCPUs (AMD EPYC).", "r²SCAN+rVV10+SOC single point with density of states (14 atoms, 4×4×4 k-mesh, 8×8×8 k-mesh for the density of states): 4.1 min on 16 vCPUs (Intel Xeon).", "r²SCAN+rVV10+SOC single point with band energies (14 atoms, 4×4×4 k-mesh, bands at 12 k-points): 99 s on 16 vCPUs (AMD EPYC).", "Together these used 4.8 vCPU-hours."]}}